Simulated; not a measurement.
{"formula": "K5(PO4)F2", "space_group": "Amm2", "property": "band gap", "method": {"name": "HSE06, without phonons or spin–orbit coupling, but for the values that name the coupling", "program": "dft", "known_error": "In our tests on crystals other than halides to which it gave 4 to 6 eV, HSE06 missed 14 measured band gaps by 0.4 eV on average, nearly always too narrow, and 28 edges of absorption by as much, either way."}, "notes": ["Coordinates of k are in the reciprocal axes of the conventional cell."], "values": {"band_gap_eV": 5.37, "gap_type": "indirect, but nearly direct", "valence_top_at": "zone-boundary point k = (0, 0.5, 0.5)", "conduction_bottom_at": "Γ", "least_direct_gap_eV": 5.38, "least_direct_gap_at": "Γ", "band_gap_with_spin_orbit_eV": 5.37}, "structure": {"cell": {"a": 7.555, "b": 9.279, "c": 6.102}, "sites": [["K", "2a", 0, 0, 0], ["K", "8f", 0.2672, 0.1852, 0.4784], ["P", "2b", 0.5, 0, 0.9717], ["O", "4c", 0.3325, 0, 0.1197], ["O", "4e", 0.5, 0.1348, 0.8209], ["F", "4d", 0, 0.2243, 0.7362]], "relaxed_in": "r²SCAN", "starting_structure": "a calculated one from the Alexandria database"}, "ground_state": {"method": "r²SCAN", "program": "dft", "energy_above_hull_meV_per_atom": 50, "band_gap_eV": 4.3, "magnetic_order": "none"}, "notes_on_the_results": {"notes": ["Spin–orbit coupling doesn't change the gap in r²SCAN on this structure, and so is taken not to change HSE06's."]}, "run_times": {"this_property": ["HSE06 single point with band energies (12 atoms, 36 k-points, bands at 3 k-points): 18 s on 16 vCPUs (Intel Xeon).", "r²SCAN+SOC single point with band energies (12 atoms, 48 k-points, with a search for the band edges over many further k-points): 29 s on 16 vCPUs (Intel Xeon).", "Together these used 13 vCPU-minutes.", "Of these, the runs added for a study of the band edges with spin–orbit coupling (methods run: r²SCAN+SOC) used 7.7 vCPU-minutes.", "A calculation may also rest on runs that weren't added for it."]}}